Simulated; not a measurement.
{"formula": "La2ZnIn", "space_group": "Pmm2", "property": "magnetic ground state among collinear orders", "method": {"name": "r²SCAN", "program": "dft", "known_error": "On metals with no moment on V to Ni or in an f shell in our tests, it told rightly whether a magnet has a net moment or is an antiferromagnet in 4 of 7, gave moments to 7 of 18 that have no magnetic order, and made weak magnets' moments several times too large. Its competing phases and elements may have used any of our builds. Put on one zero, their energies agreed within 0.13 meV per atom in nine of ten, but about one magnetic run in fifty ended in another state."}, "caution": "Some of these results are doubtful; see the notes after them.", "structure": {"cell": {"a": 3.905, "b": 5.191, "c": 5.558}, "sites": [["La", "1a", 0, 0, 0], ["La", "1b", 0, 0.5, 0.3995], ["Zn", "1c", 0.5, 0, 0.5219], ["In", "1d", 0.5, 0.5, 0.8766]], "relaxed_in": "r²SCAN", "starting_structure": "a calculated one from the Alexandria database"}, "values": {"magnetic_order": "none", "kind_of_order_is_decided_in_this_method": true, "net_moment_μB_per_formula_unit": 0.0}, "ground_state": {"method": "r²SCAN", "program": "dft", "energy_above_hull_meV_per_atom": 39}, "notes_on_the_results": {"notes": ["The crystal's relaxation moved far from the starting structure.", "Another structure of this formula, one from Alexandria in space group P4/mmm, lies 18 meV per atom below the crystal.", "No lower state came from starting with parallel or opposed spins. The first, coarse run had moments, which died in the relaxation."]}}